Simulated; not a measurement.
{"formula": "TbCo4B4", "space_group": "P4_2/nmc", "property": "relaxed structure and formation energy", "method": {"name": "r²SCAN", "program": "our DFT code", "known_error": "On magnetic metals in our tests, it missed measured formation enthalpies by 0.08 eV per atom and volumes by 2% on average. Its competing phases and elements may have used one too. Put on one zero, their energies agreed within 0.13 meV per atom in nine of ten, but about one magnetic run in fifty ended in another state."}, "notes": ["A learned potential took the relaxation's first steps, and DFT finished it. No distortion of lower symmetry was looked for, except any that an order of spins or orbitals brings, so the crystal may be unstable against one.", "The hull is built from a list of measured and predicted phases of these elements, in the same method. Most of those were relaxed by a learned potential and then loosely by DFT, which in a few left the potential's cell as it was.", "The states at the Fermi level are averaged over about 0.1 eV.", "The formation energy is relative to hcp Tb (taken without spin, though weak 5d moments would lower it by about 20 meV per atom), ferromagnetic fcc Co (lower in r²SCAN than its usual form) and α-rhombohedral B.", "A real form can lie above another if it is made at high pressure or temperature. DFT can also misrank two forms, as r²SCAN puts rutile above anatase, and hcp Co above bcc.", "Tb is calculated as trivalent, with its 4f electrons held in the core, so their moment and levels are left out. Its PAW file is pslibrary's, regenerated with an added f projector that was set by agreement with VASP.", "Holding 4f in the core leaves false steps in formation energy from one lanthanide to the next. The energy above the hull mostly cancels these steps. r²SCAN puts the magnetic metals Cr, Fe and Co too low in energy beside many of their compounds, so one that has been made can seem unstable, most of all where that element is among its competing phases. In our tests, the formation energies of CoSb, Co₂P, Zr₂Co, HfCo₂, FeGe, FeSi and Cr₃Si lay about 0.1 to 0.2 eV per atom above measured ones, but those of Pt's alloys with Cr or Fe (CrPt₃, FePt, FePt₃ and Fe₃Pt) lay about as far below. A frozen 4f shell overstates the lanthanides' contraction. In our r²SCAN tests against measured cells, insulators' volumes were typically 2% too large with Pr or Nd and 1 to 2% too small with Dy to Tm, against 0.5% too large with Y, La or Lu.", "r²SCAN can give a metal moments that are too large, or that the real one lacks, and can choose the wrong order."], "caution": "Some of these results are doubtful; see the notes after them.", "structure": {"origin_choice": 2, "cell": {"a": 4.998, "c": 6.935}, "sites": [["Tb", "2a", 0.75, 0.25, 0.75], ["Co", "8g", 0.25, 0.5045, 0.6158], ["B", "8g", 0.25, 0.0745, 0.9097]], "relaxed_in": "r²SCAN", "before_relaxation": {"source": "a calculated one from the Materials Project", "space_group": "P4_2/nmc", "origin_choice": 2, "cell": {"a": 5, "c": 6.978}, "sites": [["Tb", "2a", 0.75, 0.25, 0.75], ["Co", "8g", 0.25, 0.5045, 0.6131], ["B", "8g", 0.25, 0.0757, 0.908]]}}, "values": {"formation_energy_eV_per_atom": -0.431, "energy_above_hull_meV_per_atom": 16, "band_gap_eV": 0.0, "states_at_fermi_level_per_eV_per_atom": 0.38, "unenhanced_sommerfeld_coefficient_mJ_per_K2_per_mol_of_atoms": 0.9, "density_g_per_cm3": 8.4, "volume_Å3_per_atom": 9.62, "magnetic_order_without_4f_moments": "antiferromagnetic", "kind_of_order_is_decided_in_this_method": false, "net_moment_without_4f_moments_μB_per_formula_unit": 0.0, "dimensions_of_bonding": 3, "is_polar": false, "nearest_neighbours_Å": {"B–B": 1.75, "Co–B": 2.04, "Tb–Co": 2.82}, "neighbours": {"Tb": "12 Co (4 at 2.82 and 8 at 2.95 Å) and 12 B (4 at 2.86 and 8 at 2.87 Å)", "Co": "5 B (2 at 2.04, 1 at 2.08 and 2 at 2.10 Å), 4 Co (1 at 2.45, 1 at 2.54 and 2 at 2.55 Å) and 3 Tb (1 at 2.82 and 2 at 2.95 Å)", "B": "1 B at 1.75 Å, 5 Co (2 at 2.04, 1 at 2.08 and 2 at 2.10 Å) and 3 Tb (1 at 2.86 and 2 at 2.87 Å)"}, "lowest_mixture_of_other_formulas": [{"formula": "TbCo2B2", "space_group": "I4/mmm", "share_of_atoms": 0.556, "formation_energy_eV_per_atom": -0.534, "structure_is_from": "the Materials Project"}, {"formula": "CoB", "space_group": "Pnma", "share_of_atoms": 0.444, "formation_energy_eV_per_atom": -0.287, "structure_is_from": "the Materials Project"}], "energy_above_that_mixture_meV_per_atom": -6}, "notes_on_the_results": {"notes": ["The crystal lies 16 meV per atom above another structure of this formula, one built by analogy with a form of SmCo₄B₄, in space group P4_2/n. That structure has a formation energy of −0.447 eV per atom and 10.0 Å³ per atom, and is listed with 18 atoms in its primitive cell. On its own mesh of k-points, that structure's gap is zero in r²SCAN.", "The relaxed crystal is itself among the listed phases, one from the Materials Project, and the Materials Project or the COD lists a sample in its space group.", "The magnetic order is undecided, since the lowest states are too close to rank with confidence.", "In its magnetic order, a distortion strains the crystal by up to 0.4% and shifts atoms by up to 0.04 Å, which is averaged out in the structure that is given."]}, "run_times": {"relaxation_and_ground_state": ["The learned potential PET-OMat, first guess at the structure, which DFT may not use (18 atoms): 9 s on 4 vCPUs (AMD EPYC).", "Our DFT code, r²SCAN single point, 5 runs (18 atoms): from 13 s (256 k-points, light settings) to 42 s (256 k-points, spin-polarised, light settings) on 4 vCPUs (AMD EPYC), summing to 2.2 min.", "Our DFT code, r²SCAN single point, 11 runs (spin-polarised): from 15 s (18 atoms, 256 k-points, light settings) to 1.9 min (36 atoms, 128 k-points, light settings) on 16 vCPUs, summing to 6.9 min.", "Our DFT code, r²SCAN relaxation, 3 runs (spin-polarised): from 27 s (18 atoms, 216 k-points, 7 steps) to 63 s (36 atoms, 120 k-points, 7 steps) on 16 vCPUs (AMD EPYC), summing to 2.2 min.", "Our DFT code, r²SCAN single point, 6 runs (spin-polarised, light settings): from 40 s (36 atoms, 128 k-points) to 2.3 min (18 atoms, 256 k-points) on 16 vCPUs (AMD EPYC), summing to 7.3 min.", "Our DFT code, r²SCAN single point with band energies (36 atoms, 250 k-points, bands at 200 k-points, spin-polarised): 2.8 min on 16 vCPUs (AMD EPYC).", "Together these used 5.3 vCPU-hours."]}}